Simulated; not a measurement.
{"guest": "Ir", "face": "δ-Ni₂Si(100)", "about": "Ir in place of Si, from the face inwards. That bears on whether it gathers at the face of a growing film of Ni2Si, or is buried in it. The face was cut from the crystal with a = 5.02, b = 3.71, c = 7.04 Å, with Ni outermost.", "method": "Plane-wave PAW DFT in VASP 6.6.1, with its usual datasets at 450 eV. rev-vdW-DF2 made the structures, from the proposals of the learned potential PET-MAD. RPBE, BEEF-vdW and r²SCAN+rVV10 are single points on those, with all lengths scaled to each one's own lattice. The face is an ideal one, in a small cell with no other defect, and energies are electronic unless they say otherwise. The slab is Ni40Si20, 11.9 Å thick with its lowest 24 atoms held, in a cell of 0.52 nm² by 25.6 Å. Its k-mesh is 3×3 for structures and 4×5 shifted for energies, which are extrapolated from a Gaussian smearing of 0.2 eV, and have a dipole correction. The slab's runs have no spin, and each state was tested for a magnet from one start in rev-vdW-DF2. As the clean slab relaxed, an atom moved by 0.44 Å from the ideal cut. Against rev-vdW-DF2's, lengths are +1.2% in RPBE, +0.7% in BEEF-vdW, -0.9% in r²SCAN+rVV10. The guest is counted from solid Ir, and the atom that it replaces from solid Si, which needn't be in equilibrium with this compound.", "search": "One Si atom was replaced in each of 3 of its planes. At each site, PET-MAD relaxed 32 starts up to 1.5 Å off the site, and DFT the lowest one or two that stayed within 2.4 Å of it and left the other atoms on theirs. Any structure in which whole planes of the film had slid was set aside, even if lower, since these values are for the unfaulted film. The guest may be lower between the atoms, on top of the face, or where a neighbour has filled the site, none of which is sought here, and nor is any barrier.", "known_errors": ["Our check against measurements, mostly quoted ones, had only lone atoms in pure metals, with no halogen and only two on a lattice site. It added the interstitials' zero-point energies. For the deepest H's energy against the enthalpy of solution in the bulk, in 14 cases (H), rev-vdW-DF2 was off by a mean 0.11 eV (24% of their mean size), and by 21% in the changes between them, which met our mark. The first figure is 42% in RPBE, 52% in BEEF-vdW and 23% in r²SCAN+rVV10. For the face's state against the deepest, beside the enthalpy of segregation, in 15 cases (C, S, Si and H), rev-vdW-DF2 was off by a mean 0.29 eV (23% of their mean size), and by 56% in the changes between them, which missed our mark. The first figure is 25% in RPBE, 25% in BEEF-vdW and 30% in r²SCAN+rVV10. Those on a lattice site were off by 0.70 eV (50%) and 0.75 eV (79%), against measurements that we had marked beforehand as weak.", "In random samples, the differences between a case's states and tops moved by a mean 0.01 eV (1% of their mean size) and at most 0.10 eV, in 174 cases, with two more k-points each way in rev-vdW-DF2. Lone atoms' formation energies then moved by a mean 0.01 eV (1% of their mean size) and at most 0.14 eV, in 171 cases. The Bader charges' grid wasn't tested.", "Our DFT code, a second code with its own datasets, differed on the energies between states and tops by a mean 0.02 eV (1% of their mean size) and at most 0.14 eV, in 122 cases, and in r²SCAN+rVV10 by a mean 0.02 eV (1% of their mean size) and at most 0.15 eV, in 122 cases. It didn't repeat the formation energies.", "On lattice sites, a larger slab moved those differences in rev-vdW-DF2 by a mean 0.11 eV (13% of their mean size) and at most 0.53 eV, in 18 cases, and the formation energies by a mean 0.09 eV (5% of their mean size) and at most 0.59 eV, in 20 cases.", "Between the atoms, a larger slab moved those differences in rev-vdW-DF2 by a mean 0.08 eV (4% of their mean size) and at most 0.37 eV, in 9 cases, and the formation energies by a mean 0.05 eV (4% of their mean size) and at most 0.20 eV, in 9 cases.", "With three times the starts, on the same potential, 1 of 119 states and 1 of 15 tops were new or over 0.05 eV lower."], "sites": [{"site_under_the_outermost_atoms_Å": 0.6, "the_guest_lies": "in the site", "formation_energy_eV": {"rev-vdW-DF2": 2.38, "RPBE": 2.22, "BEEF-vdW": 2.27, "r²SCAN+rVV10": 2.56, "range": "0.34 eV, 14% of their mean size", "signs": "agree"}, "energy_over_that_at_3.5_Å_eV": {"rev-vdW-DF2": -0.36, "RPBE": -0.38, "BEEF-vdW": -0.42, "r²SCAN+rVV10": -0.43, "range": "0.07 eV, 18% of their mean size", "signs": "agree"}, "in_rev-vdW-DF2": {"move_off_the_site_Å": 0.61, "height_over_the_clean_face's_outermost_atoms_Å": -1.21, "nearest_neighbours_Å": {"Ni": [2.41, 2.41, 2.44, 2.44, 2.45, 2.53, 2.53, 2.58, 2.66], "Si": [2.52]}, "bader_charge_e": -0.54, "largest_move_of_a_film_atom_Å": 0.41, "it_and_its_neighbours_Å": "Ir 0.00 0.00 -1.21; Ni 2.10 -1.00 -0.61; Ni 0.36 2.30 -0.61; Ni -0.16 -2.15 -0.06; Ni -1.87 1.08 -0.06; Ni -2.17 -1.14 -1.08; Si -1.37 -0.72 -3.20; Ni 0.74 -2.11 -2.39; Ni -1.33 1.80 -2.39; Ni 2.21 1.17 -1.83; Ni 0.57 0.30 -3.79"}}, {"site_under_the_outermost_atoms_Å": 3.1, "the_guest_lies": "in the site", "formation_energy_eV": {"rev-vdW-DF2": 2.65, "RPBE": 2.41, "BEEF-vdW": 2.49, "r²SCAN+rVV10": 2.82, "range": "0.41 eV, 16% of their mean size", "signs": "agree"}, "energy_over_that_at_3.5_Å_eV": {"rev-vdW-DF2": -0.09, "RPBE": -0.19, "BEEF-vdW": -0.21, "r²SCAN+rVV10": -0.17, "range": "0.12 eV, 73% of their mean size", "signs": "agree"}, "in_rev-vdW-DF2": {"move_off_the_site_Å": 0.22, "height_over_the_clean_face's_outermost_atoms_Å": -2.89, "nearest_neighbours_Å": {"Ni": [2.4, 2.46, 2.46, 2.51, 2.51, 2.52, 2.54, 2.59, 2.66, 2.66], "Si": [2.43]}, "bader_charge_e": -0.6, "largest_move_of_a_film_atom_Å": 0.77, "it_and_its_neighbours_Å": "Ir 0.00 0.00 -2.89; Ni 2.11 1.12 -3.12; Si 1.25 0.66 -0.91; Ni -0.32 -2.24 -3.85; Ni -2.03 1.00 -3.85; Ni 1.06 -1.87 -1.60; Ni -0.94 1.94 -1.60; Ni -0.75 -0.39 -0.52; Ni -2.20 -1.16 -2.38; Ni -0.36 -0.19 -5.45; Ni 1.93 -1.10 -4.37; Ni 0.18 2.21 -4.37"}}, {"site_under_the_outermost_atoms_Å": 3.5, "the_guest_lies": "in the site", "formation_energy_eV": {"rev-vdW-DF2": 2.75, "RPBE": 2.6, "BEEF-vdW": 2.7, "r²SCAN+rVV10": 2.99, "range": "0.39 eV, 14% of their mean size", "signs": "agree"}, "in_rev-vdW-DF2": {"move_off_the_site_Å": 0.27, "height_over_the_clean_face's_outermost_atoms_Å": -3.76, "nearest_neighbours_Å": {"Ni": [2.42, 2.46, 2.46, 2.47, 2.47, 2.47, 2.52, 2.6, 2.62, 2.63], "Si": [2.57]}, "bader_charge_e": -0.52, "largest_move_of_a_film_atom_Å": 0.35, "it_and_its_neighbours_Å": "Ir 0.00 0.00 -3.76; Ni 2.13 1.12 -3.54; Ni -0.62 2.11 -4.88; Ni 1.39 -1.70 -4.88; Ni -2.06 1.01 -2.86; Ni -0.32 -2.27 -2.86; Ni -0.36 -0.19 -1.33; Ni -2.17 -1.15 -4.35; Si 1.46 0.77 -5.74; Ni -0.48 -0.26 -6.30; Ni 1.92 -1.11 -2.35; Ni 0.17 2.21 -2.35"}}], "doubts": ["Some of these results are doubtful; see the notes after them."], "notes_on_the_results": {"doubts": ["The clean slab may be a magnet, as its test with spin gave no usable energy.", "The state at 3.1 Å has a whole plane of the film shifted sideways by 0.4 Å, so its energy may depend on the slab's size."]}, "run_times": ["rev-vdW-DF2 single points on a crystal at several volumes in VASP, 3 runs (1 to 12 atoms): 359 to 1,033 s each on 16 vCPUs (AMD EPYC).", "RPBE single points on a crystal at several volumes in VASP, 3 runs (1 to 12 atoms): 23 to 621 s each on 16 vCPUs (AMD EPYC).", "BEEF-vdW single points on a crystal at several volumes in VASP, 3 runs (1 to 12 atoms): 226 to 1,097 s each on 16 vCPUs (AMD EPYC, Intel Xeon).", "r²SCAN+rVV10 single points on a crystal at several volumes in VASP, 3 runs (1 to 12 atoms): 80 to 1,146 s each on 16 vCPUs (AMD EPYC).", "a search with the learned potential PET-MAD, 4 runs (60 atoms): 59 to 119 s each on 16 vCPUs (AMD EPYC).", "rev-vdW-DF2 relaxation of a slab in VASP, with the learned potential PET-MAD choosing the steps, 6 runs (60 atoms): 646 to 1,503 s each on 16 vCPUs (AMD EPYC).", "rev-vdW-DF2 single point on a slab in VASP, with Bader's charges by critic2, 4 runs (60 atoms): 460 to 804 s each on 16 vCPUs (AMD EPYC, Intel Xeon).", "RPBE, BEEF-vdW and r²SCAN+rVV10 single points on a slab in VASP, 4 runs (60 atoms): 2,829 to 5,057 s each on 16 vCPUs (AMD EPYC).", "rev-vdW-DF2 test for spin in VASP, 4 runs (60 atoms): 4,900 to 7,486 s each on 16 vCPUs (AMD EPYC, Intel Xeon)."]}